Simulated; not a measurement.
{"formula": "Zr3BrCl7", "space_group": "P3m1", "property": "electric field gradients and quadrupole couplings", "method": {"name": "r²SCAN+rVV10", "program": "dft", "known_error": "In our tests on 74 crystals, none a known magnet or with a U, 83 quadrupole couplings lay typically 10% from the measured ones, but small ones can be far off, and in four salts with nearly degenerate d orbitals Fe's Mössbauer splittings were mostly 1.6 to 3 times too large."}, "notes": ["The gradients are for atoms at rest. Vzz is the tensor's principal value of largest size. A coupling is the size of eQVzz/h, for the isotope's tabulated quadrupole moment Q (Stone, IAEA, INDC(NDS)-0833, 2021). A site's number counts its element's sites in the structure's order.", "The gradients are those of the magnetic state, whose order, uneven filling of the orbitals or slight distortion can give a site a gradient or an asymmetry that the structure's symmetry forbids. Where it makes a site's atoms differ, the largest is given. An NQR line leaves out the hyperfine field of that order, which would split it.", "The remaining notes are on the crystal's structure and ground state.", "Without a U, the gap in r²SCAN+rVV10 of a compound with moments on an open d shell can be several times too narrow.", "r²SCAN+rVV10 can choose the wrong magnetic order, or give one to a crystal that really has none."], "structure": {"cell": {"a": 7.072, "c": 6.403}, "sites": [["Zr", "3d", 0.1464, 0.8536, 0], ["Br", "1a", 0, 0, 0.3191], ["Cl", "1b", "1/3", "2/3", 0.7734], ["Cl", "3d", 0.5003, 0.4997, 0.217], ["Cl", "3d", 0.8298, 0.1702, 0.7526]], "relaxed_in": "r²SCAN+rVV10", "starting_structure": "a calculated one from the Alexandria database"}, "values": {"sites": {"Zr": {"Vzz_1e21_V_per_m2": -4.32, "asymmetry": 0.32, "isotope": "91Zr", "quadrupole_coupling_size_MHz": 18.4, "highest_NQR_line_MHz": 5.41}, "Br": {"Vzz_1e21_V_per_m2": 6.67, "asymmetry": 0.01, "isotope": "79Br", "quadrupole_coupling_size_MHz": 49.8, "highest_NQR_line_MHz": 24.9}, "Cl1": {"Vzz_1e21_V_per_m2": -2.92, "asymmetry": 0.03, "Vzz_axis": "along c", "isotope": "35Cl", "quadrupole_coupling_size_MHz": 5.77, "highest_NQR_line_MHz": 2.89}, "Cl2": {"Vzz_1e21_V_per_m2": -6.02, "asymmetry": 0.78, "Vzz_axis": "at 86° to its shortest bond (to Zr)", "isotope": "35Cl", "quadrupole_coupling_size_MHz": 11.9, "highest_NQR_line_MHz": 6.51}, "Cl3": {"Vzz_1e21_V_per_m2": -5.15, "asymmetry": 0.03, "Vzz_axis": "at 84° to its shortest bond (to Zr)", "isotope": "35Cl", "quadrupole_coupling_size_MHz": 10.2, "highest_NQR_line_MHz": 5.09}}}, "ground_state": {"method": "r²SCAN+rVV10", "program": "dft", "energy_above_hull_meV_per_atom": 0, "magnetic_order": "antiferromagnetic"}, "notes_on_the_results": {"notes": ["By Löwdin's projections, Cl1's p orbital along the axis of Vzz holds 1.85 electrons, and the two across it 1.79 each on average; Cl2's p orbital along the axis of Vzz holds 1.88 electrons, and the two across it 1.78 each on average; Cl3's p orbital along the axis of Vzz holds 1.84 electrons, and the two across it 1.75 each on average. These counts move charge from anions to cations, so they compare only between sites with like neighbours, and to about 0.03 electron. In our tests an imbalance of under 0.2 electron followed the gradient poorly."]}, "run_times": {"this_property": ["r²SCAN+rVV10 single point with electric field gradients (22 atoms, 108 k-points, spin-polarised): 1.7 min on 16 vCPUs (Intel Xeon).", "r²SCAN+rVV10 single point (22 atoms, 108 k-points, spin-polarised): 1.8 min on 16 vCPUs (Intel Xeon).", "Together these used 57 vCPU-minutes."]}}